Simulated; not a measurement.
{"formula": "CuSnF6", "space_group": "P-1", "property": "band gap", "method": {"name": "HSE06, without phonons or spin–orbit coupling, but for the values that name the coupling", "program": "dft", "known_error": "In our tests on 44 magnetic insulators of 3d metals, HSE06 missed the measured gap, mostly an edge of absorption, by 0.7 eV on average, and was usually too wide."}, "notes": ["Whether the gap is direct is judged in the zone of the magnetic cell, which is twice as large as the crystal's primitive cell and folds its bands.", "Excitations within a partly filled d shell can absorb light far below this gap.", "That is with the moments along c, and is only an estimate, since a magnet's band edges may be other states in the two methods.", "The remaining notes are on the crystal's structure and ground state.", "r²SCAN can choose the wrong magnetic order, or give one to a crystal that really has none."], "caution": "The crystal's structure or ground state is in some doubt; see the notes after the results.", "values": {"band_gap_eV": 4.66, "gap_type": "direct", "least_direct_gap_eV": 4.66, "band_gap_with_spin_orbit_eV": 4.65, "sizes_of_the_largest_moments_within_atomic_spheres_μB": {"Cu": 0.85}}, "structure": {"cell": {"a": 5.024, "b": 5.081, "c": 5.405, "alpha": 63.18, "beta": 89.67, "gamma": 62.09}, "sites": [["Cu", "1a", 0, 0, 0], ["Sn", "1f", 0.5, 0, 0.5], ["F", "2i", 0.1216, 0.1245, 0.2482], ["F", "2i", 0.2431, 0.1372, 0.7515], ["F", "2i", 0.4059, 0.4702, 0.2645]], "relaxed_in": "r²SCAN", "starting_structure": "a calculated one from the Materials Project"}, "ground_state": {"method": "r²SCAN", "program": "dft", "energy_above_hull_meV_per_atom": 0, "band_gap_eV": 1.21, "band_gap_with_spin_orbit_eV": 1.21, "magnetic_order": "antiferromagnetic", "kind_of_order_is_decided_in_this_method": false}, "notes_on_the_results": {"notes": ["The gap with spin–orbit coupling is HSE06's, less the 0.01 eV that the coupling takes from the gap in r²SCAN on this structure.", "The remaining notes are on the crystal's structure and ground state.", "The crystal's relaxation began in space group R-3 with 8 atoms in the primitive cell, and didn't keep that symmetry.", "The magnetic order is undecided, since the lowest states are too close to rank with confidence."]}, "run_times": {"this_property": ["HSE06 single point with band energies (16 atoms, 32 k-points, bands at 2 k-points, spin-polarised): 66 s on 16 vCPUs (AMD EPYC)."]}}